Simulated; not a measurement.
{"formula": "KAmSe2", "space_group": "R-3m", "property": "relaxed structure and formation energy", "method": {"name": "r²SCAN+rVV10", "program": "dft", "known_error": "On compounds of Pa to Cm in our tests, with or without rVV10, it missed over 50 measured formation enthalpies by 0.07 to 0.08 eV per atom and 147 volumes by 2.2% on average."}, "notes": ["DFT took every step of the relaxation. No distortion of lower symmetry was looked for, except any that an order of spins or orbitals brings, so the crystal may be unstable against one.", "The values with spin–orbit coupling rest on a further run, with no atom moved and the spins started along c. All the others leave it out. With Pa to Cm we haven't tested the coupling's effect on the formation energy against measurement, and it can differ much between functionals and between programs.", "The hull is built from a list of measured and predicted phases of these elements, in the same method. Most of those were relaxed by a learned potential and then loosely by DFT, which in a few left the potential's cell as it was.", "In our tests the cohesive energies of Th to Cm missed by up to 1 eV per atom.", "The density takes Am's mass number as 243.", "The states at the Fermi level are averaged over about 0.1 eV.", "Our list of phases has no other structure of this formula, so none was compared.", "Nearly all the compounds of Am from which the hull is built are copies of like elements' compounds, so a missing competing phase is likelier than usual.", "A partly filled 5f shell has several states in r²SCAN, and a calculation can end in one that is up to 0.1 eV per atom above the lowest, with another gap and another ranking of the magnetic orders. In our tests against measurement, r²SCAN bound trivalent americium too weakly, by about 0.8 eV for each Am atom, and tetravalent by 0.4. So it can make americium divalent where it really isn't.", "The moments on americium are the spins alone, without the orbital moment. In trivalent americium, the usual kind, the orbital moment cancels the spin, so americium may really have no moment.", "Americium has no stable isotope, so this crystal is radioactive.", "r²SCAN puts the filled 5f levels of americium too high and the empty ones too low, which can close a gap, and then makes its magnetic order unreliable.", "r²SCAN+rVV10 can give a metal moments that are too large, or that the real one lacks, and can choose the wrong order."], "caution": "Some of these results are doubtful; see the notes after them.", "structure": {"cell": {"a": 4.308, "c": 22.326}, "sites": [["K", "3a", 0, 0, 0], ["Am", "3b", 0, 0, 0.5], ["Se", "6c", 0, 0, 0.236]], "relaxed_in": "r²SCAN+rVV10", "before_relaxation": {"source": "a guess, made by putting other elements into another crystal's structure, with its cell estimated from like compounds, by learned potentials and a fit to DFT's volumes", "space_group": "R-3m", "cell": {"a": 4.264, "c": 22.804}, "sites": [["K", "3a", 0, 0, 0], ["Am", "3b", 0, 0, 0.5], ["Se", "6c", 0, 0, 0.2362]]}}, "values": {"formation_energy_eV_per_atom": -1.777, "energy_above_hull_meV_per_atom": 0, "cohesive_energy_eV_per_atom": 4.01, "band_gap_eV": 0.0, "states_at_fermi_level_per_eV_per_atom": 0.63, "unenhanced_sommerfeld_coefficient_mJ_per_K2_per_mol_of_atoms": 1.5, "density_g_per_cm3": 6.11, "volume_Å3_per_atom": 29.91, "magnetic_order": "ferromagnetic", "kind_of_order_is_decided_in_this_method": false, "net_moment_μB_per_formula_unit": 6.0, "formation_energy_with_spin_orbit_eV_per_atom": -1.809, "band_gap_with_spin_orbit_eV": 0.0, "states_at_fermi_level_with_spin_orbit_per_eV_per_atom": 0.66, "dimensions_of_bonding": 3, "is_polar": false, "nearest_neighbours_Å": {"Am–Se": 2.93, "K–Se": 3.3}, "neighbours": {"K": "6 Se at 3.30 Å [KSe₆ octahedron, angles 81 to 99°]", "Am": "6 Se at 2.93 Å [AmSe₆ octahedron, angles 85 to 95°]", "Se": "3 Am at 2.93 Å and 3 K at 3.30 Å"}, "lowest_mixture_of_other_formulas": [{"formula": "KAm2Se3", "space_group": "P6_3/mmc", "share_of_atoms": 0.75, "formation_energy_eV_per_atom": -1.923, "structure_is_by_analogy": true}, {"formula": "K2Se2", "space_group": "P-62m", "share_of_atoms": 0.25, "formation_energy_eV_per_atom": -1.11, "structure_is_from": "the Materials Project"}], "energy_above_that_mixture_meV_per_atom": -58}, "notes_on_the_results": {"notes": ["Through its 6 Se, Am shares edges with 6 Am. That count leaves out K.", "The formation energy is relative to bcc K, double hcp Am (antiferromagnetic in r²SCAN+rVV10, unlike the real metal) and trigonal Se.", "The relaxed crystal is itself among the listed phases, one built by analogy with a form of KSmSe₂.", "The magnetic order is undecided, since the lowest states are too close to rank with confidence."]}, "run_times": {"relaxation_and_ground_state": ["r²SCAN+rVV10 single point, 8 runs (spin-polarised): from 10 s (4 atoms, 196 k-points, light settings) to 37 s (4 atoms, 81 k-points) on 4 vCPUs, summing to 2.3 min.", "r²SCAN+rVV10 single point, 8 runs (spin-polarised): from 7 s (8 atoms, 200 k-points, light settings) to 93 s (16 atoms, 400 k-points, light settings) on 16 vCPUs, summing to 3.7 min.", "r²SCAN+rVV10 relaxation, 2 runs (4 atoms, spin-polarised): 35 s (392 k-points, 6 steps) and 44 s (2,048 k-points, 4 steps) on 16 vCPUs.", "r²SCAN+rVV10 single point with band energies, 3 runs (4 atoms, 2,048 k-points, spin-polarised): from 14 s (bands at 27 k-points) to 33 s (bands at 229 k-points) on 16 vCPUs, summing to 61 s.", "r²SCAN+rVV10 single point with density of states (4 atoms, 1,323 k-points, spin-polarised): 57 s on 16 vCPUs (Intel Xeon).", "r²SCAN+rVV10+SOC single point with density of states (4 atoms, 1,323 k-points): 51 s on 16 vCPUs (AMD EPYC).", "Together these used 2.2 vCPU-hours."]}}